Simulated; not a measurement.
{"formula": "Cs3PrPm2S6", "space_group": "C2/m", "property": "band gap", "method": {"name": "HSE06, without phonons or spin–orbit coupling", "program": "our DFT code", "known_error": "In our tests on six semiconductors with 4f electrons in the core, HSE06's gap was narrower than the measured one, mostly an edge of absorption, by 0.35 eV on average and by up to 0.6."}, "notes": ["HSE06's band edges were sought on its k-mesh, at points where the ground state's bands lie at or near their edges, and where its own levels pointed to a narrower gap. So a place that symmetry doesn't fix is usually taken from those bands, and is only rough.", "Real 4f levels can lie within the gap, and absorb light below it.", "Coordinates of k are in the reciprocal axes of the conventional cell.", "The remaining notes are on the crystal's structure and ground state.", "Pr and Pm are calculated as trivalent, with their 4f electrons held in the core, so those moments and levels are left out. Their PAW files are pslibrary's, regenerated with an added f projector that was set by agreement with VASP."], "values": {"band_gap_eV": 3.0, "gap_type": "indirect", "valence_top_at": "Γ", "conduction_bottom_at": "zone-boundary point k = (0, 1, 0)", "least_direct_gap_eV": 3.26, "least_direct_gap_at": "near k = (0.5, 0.39, −0.5)"}, "structure": {"cell": {"a": 7.27, "b": 12.591, "c": 8.414, "beta": 106.75}, "sites": [["Cs", "2a", 0, 0, 0], ["Cs", "4g", 0, 0.334, 0], ["Pr", "2d", 0, 0.5, 0.5], ["Pm", "4h", 0, 0.1667, 0.5], ["S", "4i", 0.2256, 0, 0.6882], ["S", "8j", 0.2314, 0.3314, 0.6884]], "relaxed_in": "r²SCAN+rVV10", "starting_structure": "a calculated one from the Alexandria database"}, "ground_state": {"method": "r²SCAN+rVV10", "program": "our DFT code", "energy_above_hull_meV_per_atom": 3, "band_gap_eV": 2.4, "magnetic_order_without_4f_moments": "none"}, "run_times": {"this_property": ["Our DFT code, HSE06 single point with band energies (12 atoms, 30 k-points, bands at 7 k-points): 4.4 min on 16 vCPUs (Intel Xeon)."]}}